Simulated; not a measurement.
{"formula": "C20H13I", "space_group": "R-3", "property": "effective masses", "method": {"name": "r²SCAN+rVV10 without spin–orbit coupling or phonons, as the bare bands' conductivity masses, averaged over each edge's carriers at 300 K", "program": "The DFT code and BoltzTraP2 26.3.1"}, "notes": ["A carrier's mass is the harmonic mean over directions.", "The distance to the next band is the least at one k-point, among the states within 0.1 eV of the edge.", "A density-of-states mass gives the effective density of states at 300 K, and can lie under the conductivity mass where a band isn't parabolic.", "Values are capped at 50 mₑ. A heavier mass is only rough, and the interpolation's noise can make it far too light.", "Coordinates of k are in the reciprocal axes of the conventional cell.", "The remaining notes are on the crystal's structure and ground state.", "In a crystal of molecules, the gap in r²SCAN+rVV10 was typically 35 to 45% narrower than by G₀W₀ in our tests."], "structure": {"cell": {"a": 11.664, "c": 17.554}, "sites": [["C", "6c", 0, 0, 0.1291], ["C", "6c", 0, 0, 0.2761], ["C", "18f", 0.0017, 0.1205, 0.1628], ["C", "18f", 0.0031, 0.1226, 0.2426], ["C", "18f", 0.0029, 0.2228, 0.1221], ["C", "18f", 0.0012, 0.3455, 0.9067], ["C", "18f", 0.0077, 0.3294, 0.1609], ["C", "18f", 0.0083, 0.2286, 0.2812], ["H", "6c", 0, 0, 0.067], ["H", "18f", 0.0002, 0.2193, 0.0602], ["H", "18f", 0.0088, 0.4102, 0.1299], ["H", "18f", 0.0113, 0.2313, 0.3429], ["H", "18f", 0.0162, 0.4159, 0.27], ["I", "6c", 0, 0, 0.3992]], "relaxed_in": "r²SCAN+rVV10", "starting_structure": "a measured one from the Crystallography Open Database"}, "values": {"electron_mass_mₑ": "over 50", "electron_masses_by_direction_mₑ": {"in the ab plane": "over 50", "along c": "over 50"}, "electron_density_of_states_mass_mₑ": 20, "effective_density_of_conduction_states_at_300_K_per_cm3": 2.3e+21, "conduction_bottom_at": "near k = (0.15, 0.33, 0.03)", "distance_to_the_next_conduction_band_eV": 0.72, "hole_mass_mₑ": 4.9, "hole_masses_by_direction_mₑ": {"in the ab plane": 3.3, "along c": "over 50"}, "hole_density_of_states_mass_mₑ": 12, "effective_density_of_valence_states_at_300_K_per_cm3": 1e+21, "valence_top_at": "zone-boundary point k = (0, 0.5, 1)", "distance_to_the_next_valence_band_eV": 0.0}, "ground_state": {"method": "r²SCAN+rVV10", "program": "dft", "energy_above_hull_meV_per_atom": 177, "magnetic_order": "none"}, "notes_on_the_results": {"notes": ["The conduction band comes within 0.02 eV of its bottom at the zone-boundary point k = (0, 0.5, 1) too.", "Electrons, whose edge lies at a point near k = (0.15, 0.33, 0.03): 360 mₑ in the ab plane and 250 along c, with a harmonic mean of 310. Their band comes within 0.02 eV of that edge at the zone-boundary point k = (0, 0.5, 1), where the gap counts as direct. Their density-of-states mass, with all bands and valleys, is 20.2 mₑ. At the edge's own wavevector, the next band lies 0.81 eV higher. Among the states within 0.1 eV of the edge, that vertical distance falls to about 0.72 eV.", "Holes, whose edge lies at the zone-boundary point k = (0, 0.5, 1): 3.28 mₑ in the ab plane and 300 along c, with a harmonic mean of 4.89. Their density-of-states mass, with all bands and valleys, is 11.8 mₑ. At the edge's own wavevector, the next band lies 0.07 eV lower. Among the states within 0.1 eV of the edge, that vertical distance falls to zero."], "on_the_method": {"known_error": "We have no test on crystals of molecules or on bands as narrow as its electrons' and holes', whose masses depend strongly on the functional, and whose real carriers often hop as small polarons."}}, "run_times": {"this_property": ["r²SCAN+rVV10 single point with band energies, 6 runs (68 atoms, 3×3×3 k-mesh): from 8 s (bands at 1 k-point) to 50 s (bands at 320 k-points) on 16 vCPUs (AMD EPYC), summing to 2.5 min.", "BoltzTraP2, band interpolation and Boltzmann transport (68 atoms, 5 bands, 183 irreducible k-points): 3 s on 4 vCPUs (AMD EPYC).", "Together these used 41 vCPU-minutes."]}}